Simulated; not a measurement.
{"formula": "YAg2Zn", "space_group": "Cmcm", "property": "relaxed structure and formation energy", "method": {"name": "r²SCAN", "program": "dft", "known_error": "On alloys and other crystals with few anions or none in our tests, it missed measured formation enthalpies by 0.05 eV per atom and volumes by 1.5% on average. Its competing phases and elements may have used any of our builds. Put on one zero, their energies agreed within 0.13 meV per atom in nine of ten, but about one magnetic run in fifty ended in another state."}, "notes": ["A learned potential took the relaxation's first steps, and DFT finished it. No distortion of lower symmetry was looked for, except any that an order of spins or orbitals brings, so the crystal may be unstable against one.", "The hull is built from a list of measured and predicted phases of these elements, in the same method. Most of those were relaxed by a learned potential and then loosely by DFT, which in a few left the potential's cell as it was.", "In our tests the cohesive energies of 22 transition metals missed by 0.4 eV per atom on average, and a compound carries its elements' errors in proportion.", "The states at the Fermi level are averaged over about 0.1 eV.", "A label such as Ag1 counts that element's sites, in the structure's order.", "The formation energy is relative to hcp Y (ferromagnetic in r²SCAN, unlike the real metal; the moments lower that metal by about 40 meV per Y atom), fcc Ag and hcp Zn."], "values": {"formation_energy_eV_per_atom": -0.243, "energy_above_hull_meV_per_atom": 86, "cohesive_energy_eV_per_atom": 3.08, "band_gap_eV": 0.0, "states_at_fermi_level_per_eV_per_atom": 0.61, "unenhanced_sommerfeld_coefficient_mJ_per_K2_per_mol_of_atoms": 1.44, "density_g_per_cm3": 7.58, "volume_Å3_per_atom": 20.25, "magnetic_order": "none", "dimensions_of_bonding": 3, "is_polar": false, "nearest_neighbours_Å": {"Ag–Zn": 2.57, "Y–Ag": 3.16}, "neighbours": {"Y": "8 Ag (4 at 3.16, 2 at 3.22 and 2 at 3.27 Å), 4 Zn at 3.17 Å and 2 Y at 3.58 Å", "Ag1": "1 Zn at 2.57 Å, 2 Ag at 2.70 Å and 6 Y (4 at 3.16 and 2 at 3.27 Å)", "Ag2": "4 Zn at 2.66 Å, 4 Ag at 2.95 Å and 2 Y at 3.22 Å", "Zn": "5 Ag (1 at 2.57 and 4 at 2.66 Å) and 4 Y at 3.17 Å"}, "shortest_distances_of_other_pairs_Å": {"Zn–Zn": 3.58}, "lowest_mixture_of_other_formulas": [{"formula": "Y2Ag4Zn3", "space_group": "Fmmm", "share_of_atoms": 0.75, "formation_energy_eV_per_atom": -0.333, "structure_is_from": "Alexandria"}, {"formula": "YAg2", "space_group": "I4/mmm", "share_of_atoms": 0.25, "formation_energy_eV_per_atom": -0.315, "structure_is_from": "the Materials Project"}], "energy_above_that_mixture_meV_per_atom": 86}, "structure": {"cell": {"a": 3.58, "b": 19.934, "c": 4.541}, "sites": [["Y", "4c", 0, 0.1007, 0.25], ["Ag", "4c", 0, 0.4632, 0.25], ["Ag", "4c", 0, 0.7353, 0.25], ["Zn", "4c", 0, 0.3343, 0.25]], "relaxed_in": "r²SCAN", "before_relaxation": {"source": "a calculated one from the Alexandria database", "space_group": "Cmcm", "cell": {"a": 3.491, "b": 20.334, "c": 4.649}, "sites": [["Y", "4c", 0, 0.0987, 0.25], ["Ag", "4c", 0, 0.4638, 0.25], ["Ag", "4c", 0, 0.732, 0.25], ["Zn", "4c", 0, 0.3353, 0.25]]}}, "notes_on_the_results": {"notes": ["Another structure of this formula, one built by analogy with a form of YMgAg₂, in space group Fm-3m, lies 23 meV per atom above the crystal.", "No lower state came from starting with parallel or opposed spins."]}, "run_times": {"relaxation_and_ground_state": ["The learned potential PET-MAD, first guess at the structure, which DFT may not use (8 atoms): 14 s on 4 vCPUs (AMD EPYC).", "r²SCAN single point, 8 runs (8 atoms): from 12 s (60 k-points, spin-polarised) to 35 s (200 k-points, spin-polarised, light settings) on 4 vCPUs (Intel Xeon), summing to 3.2 min.", "r²SCAN single point, 4 runs (16 atoms, spin-polarised, light settings): from 16 s (100 k-points) to 34 s (144 k-points) on 16 vCPUs (Intel Xeon), summing to 1.7 min.", "r²SCAN relaxation, 2 runs (8 atoms, 5 steps): 7 s (336 k-points) and 14 s (540 k-points) on 16 vCPUs.", "r²SCAN single point with band energies (8 atoms, 336 k-points, bands at 239 k-points): 12 s on 16 vCPUs (Intel Xeon).", "Together these used 49 vCPU-minutes."]}}